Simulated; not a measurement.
{"formula": "CeFe4P12", "space_group": "Im-3", "property": "the elastic constants, and the bulk, shear and Young's moduli", "method": {"name": "small strains, starting from the crystal as relaxed in r²SCAN", "program": "our DFT code", "run_in": "r²SCAN", "as_run": ["Our DFT code strained the relaxed crystal, in r²SCAN."], "in_general": "The cell is strained slightly along each independent direction, its atoms are relaxed, and the elastic constants are read from the stresses, in the ground state's own method and magnetic order. The moduli are Hill's means for a dense polycrystal at 0 K. They say how a perfect crystal gives at first, and nothing of when it yields or breaks. Our DFT code, VASP or ABINIT gives the forces and stresses, and our own scripts fit the constants to them. Outside our DFT code they also relax the atoms, and they correct VASP's stress for its cutoff."}, "notes": ["Our DFT code strained the relaxed crystal, in r²SCAN."], "structure": {"cell": {"a": 7.761}, "sites": [["Ce", "2a", 0, 0, 0], ["Fe", "8c", 0.25, 0.25, 0.25], ["P", "24g", 0, 0.151, 0.3513]], "relaxed_in": "r²SCAN", "starting_structure": "a calculated one from the Materials Project"}, "values": {"bulk_modulus_in_GPa": 169, "shear_modulus_in_GPa": 145, "Young's_modulus_in_GPa": 339}, "notes_on_the_results": {"notes": ["Elastic constants in GPa (atoms relaxed under strains of about 1%): C₁₁ = 375, C₁₂ = 65.6, C₄₄ = 140.", "A polycrystal, by Hill's mean: bulk modulus 169 GPa, shear modulus 145 GPa, Young's modulus 339 GPa, Poisson's ratio 0.17."]}, "run_times": {"this_calculation": ["Our DFT code, r²SCAN relaxation in a fixed cell for the elastic constants, 2 runs (17 atoms, 6×6×6 k-mesh, 4 steps): 57 to 84 s each on 16 vCPUs (AMD EPYC)."]}}